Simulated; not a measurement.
{"material": "amorphous LaAlO₃", "defect": "V in place of Al", "method": "These results are calculated by density functional theory, in the hybrid HSE06 unless a key names another functional. The film is modelled by 6 periodic cells, with no surface, which were chosen from 8 for a low energy and a wide gap. First the learned potential PET-MAD-S 1.6 quenched them from the melt at about 60 K/ps, with springs to keep hot anions from pairing. r²SCAN then aged each by keeping whichever of over 100 local disturbances lowered it, and r²SCAN+rVV10 relaxed it to zero stress. Plain r²SCAN then relaxed its atoms once more. Each site is a random Al atom of a cell. The film only relaxes about the defect, and isn't melted or annealed with it, so an impurity that was there during growth may be bonded otherwise. Our plane-wave PAW DFT code relaxed each charge at fixed volume and spin, first in r²SCAN (500 eV) from distorted starts and from the neighbouring charges' structures, and then in HSE06 (450 eV) from the best of those, at the k-point (¼, ¼, ¼), with Γ too for the band edges. Spin–orbit coupling and zero-point motion are left out. Charged cells have Kumagai and Oba's correction, and vertical levels that of Gake et al., both in our own code, with the film's dielectric constants from perturbation theory in r²SCAN, at Γ in one to three of its cells.", "known_error": "In our tests, mostly on vacancies, H and main-group guests in oxides and nitrides, a site's thermodynamic level in HSE06 moved by 0.05 eV in VASP at the same structures (root mean square), by 0.2 in a cell four times as large, and by 0.2 with 60% more starts, which moved a mean of six sites by 0.1. Most hardly moved, and a few by 1 eV or more. Those starts moved HSE06's vertical levels by 0.4 eV, and formation energies in both HSE06 and r²SCAN by 0.2, apart from two sites in Si₃N₄. Where we compared them, HSE06's gaps of such cells lay from about 1.5 eV under measured ones (SiO₂ and AlN) to about 1 over (Nb₂O₅), so whether a level near an edge is in a real film's gap isn't settled.", "check_against_measurements": "In HSE06, eleven vertical levels in amorphous oxides were 0.9 eV from measured absorption, photoemission and detrapping energies (root mean square), which misses our bar of 0.6, though an absorption also has the attraction that these leave out. The error in a change was 1.2 eV, against 2.1 for predicting none. HSE06's thermodynamic levels in two silicate glasses failed against redox potentials in melts: under 80% of pairs were in order, and changes were worse than predicting none. A melt compensates each charge and these cells don't, and the errors follow the defect's charge, by about 1 eV for each unit.", "definitions": "A level is the Fermi level at which two relaxed charges are equal in energy, whatever barrier lies between them. A vertical level keeps the atoms of its first charge, and has no attraction between electron and hole. Each method's edges are its own highest filled and lowest empty levels of the same cell with nothing added. They can be tail states, and they and the film's own traps can lie on the miscoordinated atoms that a fast quench leaves. U is the level at which a charge gains an electron less that at which it loses one. It is given only at sites where every carrier is on or beside the defect, and the spin on the V changes in both steps with no bond between anions made or broken, so its mean needn't be the difference of the mean levels. A carrier counts as spread if under about half of it lies in a sphere of 15 atoms' volume. So small a cell can't hold a shallow, hydrogen-like state. A state with no unpaired electron is spin-restricted. Each method has its own state of each charge, which is the lowest that it found, except that one with a spread carrier has to be 0.7 eV lower to count, and one with a carrier trapped elsewhere 0.5 eV. Charges that weren't tried can be lower, as the film itself can trap further carriers. A bond is any contact within 0.45 Å of the covalent radii's sum that no third atom bridges at over 80°. Formation energies have the Fermi level at the method's own valence edge, and exchange atoms with bcc V and fcc Al. They leave out what the glass itself gained, where undoing the defect shows a gain. If the V held all the change, its formal valence would be the charge plus 3. An atom's spin or share is that in its Voronoi cell.", "charges_tried": ["+2", "+1", "0", "−1"], "site": "5 of 6", "place_angstrom": [8.92, 10.6, 7.87], "bonds_of_the_Al_that_was_there_in_r2scan": "O at 1.75, O at 1.78, O at 1.79, O at 1.79 Å", "the_host_cells_atoms_by_number_of_bonds_in_r2scan": {"Al": {"4": 17, "5": 4}, "La": {"5": 2, "6": 3, "7": 13, "8": 3}, "O": {"3": 23, "4": 38, "5": 2}}, "structure_before_relaxing_made_from_the_r2scan_host": {"lattice_angstrom": [[12.096, -0.073, 0.108], [-0.079, 11.02, -0.047], [0.104, -0.046, 11.244]], "positions_angstrom": {"Al1": [0.77, 8.32, 5.55], "Al2": [2.89, 8.77, 4.11], "Al3": [4.6, 5.72, 1.09], "Al4": [5.71, 1.34, 2.55], "Al5": [9.34, 0.6, 2.74], "Al6": [5.94, 9.63, 8.11], "Al7": [11.64, 0.06, 6.78], "Al8": [9.26, 5.46, 4.61], "Al9": [7.1, 4.08, 8.03], "Al10": [11.42, 5.72, 6.35], "Al11": [1.93, 6.3, 7.54], "Al12": [6.08, 7.78, 10.46], "Al13": [5.08, 6.49, 6.6], "Al14": [11.59, 6.5, 3.32], "Al15": [3.02, 8.82, 7.15], "Al16": [7.51, 5.33, 10.33], "Al17": [7.37, 9.77, 1.69], "Al18": [12.08, 1.27, 9.54], "Al19": [9.85, -0.16, 10.96], "Al20": [2.77, 9.16, 10.23], "La21": [2.31, 1.0, 4.18], "La22": [10.64, 4.57, 9.66], "La23": [2.7, 2.01, 0.45], "La24": [9.86, 9.1, 4.39], "La25": [9.48, 7.28, 0.85], "La26": [8.74, 2.22, 5.39], "La27": [1.43, 6.04, 11.43], "La28": [11.6, 3.18, 2.11], "La29": [7.63, 3.83, 2.19], "La30": [2.76, 5.39, 3.71], "La31": [8.23, 7.25, 7.61], "La32": [3.66, 0.78, 8.26], "La33": [4.22, 4.38, 9.4], "La34": [6.47, 6.92, 3.92], "La35": [6.75, 1.45, 10.27], "La36": [4.19, 9.48, 1.5], "La37": [0.3, 10.07, 1.31], "La38": [5.9, 10.49, 5.09], "La39": [1.32, 3.11, 7.17], "La40": [5.02, 3.24, 5.57], "La41": [11.62, 8.39, 9.1], "O42": [11.49, 2.68, 8.63], "O43": [7.3, 10.29, 7.16], "O44": [4.6, 9.65, 7.0], "O45": [2.32, 9.49, 5.63], "O46": [11.35, 8.01, 2.48], "O47": [9.45, 2.34, 2.91], "O48": [8.75, 7.04, 5.16], "O49": [3.62, 3.14, 7.52], "O50": [7.16, 2.69, 7.01], "O51": [4.24, 8.27, 10.6], "O52": [6.11, 10.66, 2.53], "O53": [11.71, 9.58, 5.78], "O54": [2.76, 3.28, 4.66], "O55": [4.47, 2.16, 10.04], "O56": [4.62, 8.75, 3.91], "O57": [11.27, 0.91, 11.1], "O58": [-0.23, -0.1, 8.42], "O59": [3.54, 6.91, 1.84], "O60": [8.41, 5.06, 8.61], "O61": [12.29, 3.92, 11.41], "O62": [4.32, 0.97, 5.65], "O63": [11.53, 6.98, 5.07], "O64": [2.51, 9.65, 8.6], "O65": [7.77, 4.57, 4.43], "O66": [1.98, 5.44, 9.04], "O67": [6.65, 3.78, 9.73], "O68": [1.1, 1.65, 2.17], "O69": [12.77, 1.2, 6.09], "O70": [11.29, 6.51, 10.73], "O71": [5.56, -0.17, 9.3], "O72": [1.31, 8.35, 10.8], "O73": [10.83, -0.25, 2.89], "O74": [5.66, 6.04, -0.34], "O75": [2.19, 9.79, 2.88], "O76": [5.73, 5.24, 2.34], "O77": [1.04, 5.3, 6.37], "O78": [2.63, 10.62, 0.06], "O79": [8.4, 11.07, 4.15], "O80": [8.85, 0.26, 9.56], "O81": [6.43, 9.0, 0.47], "O82": [10.46, 9.27, 11.1], "O83": [8.1, 8.48, 2.64], "O84": [10.34, 4.51, 5.63], "O85": [10.87, 6.28, 7.9], "O86": [10.03, 5.63, 3.01], "O87": [1.72, 1.71, 9.43], "O88": [9.61, 9.0, 7.96], "O89": [6.29, 7.61, 6.07], "O90": [1.84, 7.41, 4.37], "O91": [8.64, 4.79, 0.24], "O92": [3.54, 7.05, 7.26], "O93": [5.81, 5.16, 7.52], "O94": [4.0, 1.18, 2.36], "O95": [3.38, 4.54, 0.5], "O96": [6.25, 8.08, 8.74], "O97": [9.91, 0.51, 6.69], "O98": [7.94, 7.06, 10.34], "O99": [1.18, 7.84, 7.22], "O100": [4.66, 5.67, 5.09], "O101": [8.62, 0.02, 1.17], "O102": [6.44, 2.14, 1.2], "O103": [12.73, 5.33, 2.68], "O104": [6.43, 2.05, 4.0], "V105": [8.92, 10.6, 7.87]}}, "gap_in_hse06_ev": 5.19, "gap_in_r2scan_ev": 4.09, "levels": [{"charges": "+2/+1", "above_valence_edge_in_hse06_ev": 1.86, "below_conduction_edge_in_hse06_ev": 3.33, "above_valence_edge_in_r2scan_ev": 1.51}, {"charges": "+1/0", "above_valence_edge_in_hse06_ev": 2.82, "below_conduction_edge_in_hse06_ev": 2.38, "above_valence_edge_in_r2scan_ev": 2.34}, {"charges": "0/−1", "above_valence_edge_in_hse06_ev": 4.45, "below_conduction_edge_in_hse06_ev": 0.74, "above_valence_edge_in_r2scan_ev": 3.67}], "vertical_levels": [{"from_charge": "+2", "to_charge": "+1", "above_valence_edge_in_hse06_ev": 3.27, "below_conduction_edge_in_hse06_ev": 1.93}, {"from_charge": "+1", "to_charge": "+2", "above_valence_edge_in_hse06_ev": 0.49, "below_conduction_edge_in_hse06_ev": 4.7}, {"from_charge": "+1", "to_charge": "0", "above_valence_edge_in_hse06_ev": 4.23, "below_conduction_edge_in_hse06_ev": 0.96}, {"from_charge": "0", "to_charge": "+1", "above_valence_edge_in_hse06_ev": 1.42, "below_conduction_edge_in_hse06_ev": 3.77}, {"from_charge": "−1", "to_charge": "0", "above_valence_edge_in_hse06_ev": 2.81, "below_conduction_edge_in_hse06_ev": 2.38}], "u_by_charge_in_hse06_ev": {"+1": 0.96, "0": 1.64}, "states_in_hse06": [{"charge": "+2", "unpaired_electrons": 0, "lowest_of_the_charges_tried_at_fermi_levels": "below 1.86 eV", "formation_energy_in_r2scan_ev": -1.8, "correction_included_in_hse06_ev": 0.62, "bonds_of_the_added_V": "O at 1.64, O at 1.72, O at 1.72, O at 1.75 Å", "unpaired_electrons_tried_in_either_method": [0], "starts": {"HSE06": 1, "r²SCAN": 7}, "largest_force_ev_per_angstrom": 0.009, "relaxed_positions_of_atoms_that_moved_over_0.15_angstrom": {"La26": [8.63, 2.34, 5.28]}}, {"charge": "+1", "unpaired_electrons": 1, "carriers": "on or beside the defect", "lowest_of_the_charges_tried_at_fermi_levels": "above 1.86 eV and below 2.82 eV", "formation_energy_in_r2scan_ev": -0.29, "correction_included_in_hse06_ev": 0.19, "bonds_of_the_added_V": "O at 1.70, O at 1.83, O at 1.83, O at 1.86, O at 2.55 Å", "atoms_with_most_spin": [{"atom": "V105", "spin": 0.93}], "unpaired_electrons_tried_in_either_method": [1], "starts": {"HSE06": 1, "r²SCAN": 7}, "largest_force_ev_per_angstrom": 0.026, "relaxed_positions_of_atoms_that_moved_over_0.15_angstrom": {"O58": [-0.46, -0.11, 8.41], "V105": [9.07, 10.62, 7.91]}}, {"charge": "0", "unpaired_electrons": 2, "carriers": "on or beside the defect", "lowest_of_the_charges_tried_at_fermi_levels": "above 2.82 eV and below 4.45 eV", "formation_energy_in_r2scan_ev": 2.05, "bonds_of_the_added_V": "O at 1.84, O at 1.91, O at 1.93, O at 2.02, O at 2.41 Å", "atoms_with_most_spin": [{"atom": "V105", "spin": 1.83}], "unpaired_electrons_tried_in_either_method": [0, 2], "starts": {"HSE06": 1, "r²SCAN": 11}, "largest_force_ev_per_angstrom": 0.034, "relaxed_positions_of_atoms_that_moved_over_0.15_angstrom": {"La39": [1.27, 3.13, 7.32], "O54": [2.91, 3.29, 4.49], "O58": [-0.51, -0.09, 8.37], "O69": [12.96, 1.19, 6.19], "O97": [10.03, 0.6, 6.46], "V105": [9.16, 10.68, 7.9]}}, {"charge": "−1", "unpaired_electrons": 3, "carriers": "on or beside the defect", "lowest_of_the_charges_tried_at_fermi_levels": "above 4.45 eV", "formation_energy_in_r2scan_ev": 5.72, "correction_included_in_hse06_ev": 0.01, "bonds_of_the_added_V": "O at 2.00, O at 2.04, O at 2.12, O at 2.16, O at 2.33 Å", "atoms_with_most_spin": [{"atom": "V105", "spin": 2.65}], "unpaired_electrons_tried_in_either_method": [1, 3], "starts": {"HSE06": 1, "r²SCAN": 13}, "largest_force_ev_per_angstrom": 0.029, "relaxed_positions_of_atoms_that_moved_over_0.15_angstrom": {"Al5": [9.4, 0.5, 2.85], "Al7": [11.84, 0.09, 6.71], "La24": [9.75, 9.29, 4.93], "La27": [1.29, 6.13, 11.52], "La39": [1.24, 3.19, 7.41], "O42": [11.37, 2.67, 8.73], "O43": [7.36, 10.24, 7.01], "O45": [2.44, 9.39, 5.6], "O46": [11.79, 7.69, 2.07], "O53": [11.94, 9.66, 5.68], "O54": [2.98, 3.24, 4.43], "O58": [-0.51, -0.06, 8.38], "O61": [12.16, 4.01, 11.45], "O69": [13.14, 1.18, 6.33], "O71": [5.59, -0.03, 9.16], "O72": [1.3, 8.33, 10.65], "O73": [10.81, -0.48, 3.01], "O80": [8.79, 0.36, 9.81], "O88": [9.81, 8.89, 7.43], "O96": [6.33, 8.21, 8.78], "O97": [10.21, 0.58, 6.24], "O101": [8.66, -0.06, 1.31], "O103": [12.76, 5.16, 2.81], "V105": [9.23, 10.78, 7.94]}}]}